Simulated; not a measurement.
{"formula": "AgCuHgSiSe4", "space_group": "I-4", "property": "Raman spectrum", "method": {"name": "harmonic modes at Γ, from force constants, Born charges and Raman tensors by perturbation theory in r²SCAN, with Placzek's formula for a powder's areas at 532 nm and 300 K, off resonance", "program": "The DFT code, with our own scripts for the modes, their symmetries and their areas", "known_error": "In our tests on 40 insulators, half of 110 measured Raman lines were met within 1.4%, and nine in ten within 7%."}, "notes": ["Strongest means of largest area. Widths aren't calculated, and a narrow line may stand taller.", "Copper's filled 3d levels lie too high in r²SCAN, which often makes the gap far too narrow, so the electrons' response may be several times too large.", "Stability away from Γ wasn't calculated.", "The values leave out spin–orbit coupling.", "The remaining notes are on the crystal's structure and ground state.", "The ground state's two gaps alone don't show whether spin–orbit coupling has inverted the bands.", "r²SCAN puts Cu's and Ag's filled d levels too high, so such a compound's gap is typically 0.6 to 1.1 eV too narrow, and can close."], "caution": "Some of these results are doubtful; see the notes after them.", "values": {"lines_allowed_by_symmetry": 15, "strongest_line_cm-1": null, "strongest_line_percent_of_area": null, "strongest_line_efficiency_1e-9_per_cm_per_sr": null, "total_efficiency_1e-9_per_cm_per_sr": null, "lines": [{"frequency_cm-1": 24, "symmetry": "E", "area_percent_of_strongest": null, "kinetic_energy_and_motion": "Hg 44%, Ag 25%, Se 24%"}, {"frequency_cm-1": 43, "symmetry": "B", "area_percent_of_strongest": null, "kinetic_energy_and_motion": "Hg 51%, Ag 29%"}, {"frequency_cm-1": 46, "symmetry": "B", "area_percent_of_strongest": null, "kinetic_energy_and_motion": "Ag 29%, Cu 28%, Se 26%"}, {"frequency_cm-1": 80, "symmetry": "E", "area_percent_of_strongest": null, "kinetic_energy_and_motion": "Ag 33%, Se 30%, Cu 27%"}, {"frequency_cm-1": 119, "symmetry": "E", "area_percent_of_strongest": null, "kinetic_energy_and_motion": "Se 46%, Cu 25%, Hg 20%"}, {"frequency_cm-1": 128, "symmetry": "B", "area_percent_of_strongest": null, "kinetic_energy_and_motion": "Cu 39%, Se 37%, Ag 23%"}, {"frequency_cm-1": 158, "symmetry": "A", "area_percent_of_strongest": null, "kinetic_energy_and_motion": "Se 100%"}, {"frequency_cm-1": 160, "symmetry": "E", "area_percent_of_strongest": null, "kinetic_energy_and_motion": "Se 72%, Ag 19%"}, {"frequency_cm-1": 166, "symmetry": "A", "area_percent_of_strongest": null, "kinetic_energy_and_motion": "Se 100%"}, {"frequency_cm-1": 171, "symmetry": "B", "area_percent_of_strongest": null, "kinetic_energy_and_motion": "Se 89%"}, {"frequency_cm-1": 188, "symmetry": "E", "area_percent_of_strongest": null, "kinetic_energy_and_motion": "Se 68%, Cu 27%; stretches Cu–Se"}, {"frequency_cm-1": 199, "symmetry": "B", "area_percent_of_strongest": null, "kinetic_energy_and_motion": "Se 73%, Cu 23%; stretches Cu–Se"}, {"frequency_cm-1": 213, "symmetry": "A", "area_percent_of_strongest": null, "kinetic_energy_and_motion": "Se 100%"}, {"frequency_cm-1": 371, "symmetry": "E", "area_percent_of_strongest": null, "kinetic_energy_and_motion": "Si 84%, Se 16%; stretches Si–Se"}, {"frequency_cm-1": 397, "symmetry": "B", "area_percent_of_strongest": null, "kinetic_energy_and_motion": "Si 84%, Se 16%; stretches Si–Se"}], "optical_modes_by_where_symmetry_allows_them": {"Raman": "3A", "Raman and infrared": "6B + 6E"}, "mean_electronic_permittivity": null}, "structure": {"cell": {"a": 5.864, "c": 11.209}, "sites": [["Ag", "2a", 0, 0, 0], ["Cu", "2b", 0, 0, 0.5], ["Hg", "2c", 0, 0.5, 0.25], ["Si", "2d", 0, 0.5, 0.75], ["Se", "8g", 0.2034, 0.2641, 0.6251]], "relaxed_in": "r²SCAN", "starting_structure": "a calculated one from the Open Quantum Materials Database"}, "ground_state": {"method": "r²SCAN", "program": "dft", "energy_above_hull_meV_per_atom": 8, "magnetic_order": "none"}, "notes_on_the_results": {"notes": ["In r²SCAN the crystal has almost no gap, so any laser would be in resonance.", "In r²SCAN the least direct gap is only 0.17 eV, which is too small for us to rely on the response to a field.", "In r²SCAN the least direct gap is only 0.17 eV, which is too small for us to rely on a response of third order. So the lines' areas, the permittivity and any longitudinal frequency are unsettled, and nothing that rests on them counts as a value.", "Its lines under 50 cm⁻¹ aren't counted among the strongest, in the shares or in the efficiencies. They lie close to the laser's own line, and their areas go nearly as the inverse square of an unsure frequency. As calculated, and in percent of the strongest line above 50 cm⁻¹, those areas are 30 at 24, 94 at 43 and 157 at 46 cm⁻¹.", "By the unsettled areas, the line of largest area above 50 cm⁻¹, at 213 cm⁻¹ and of symmetry A, has an efficiency of 24236 × 10⁻⁹ per cm and steradian, and 21% of the area of all the transverse lines above 50 cm⁻¹. Together, they have 117053 in the same unit.", "With a least direct gap of only 0.17 eV in r²SCAN, the Raman strengths are rough, and in our test a gap of 1.2 eV gave ZnO the wrong strongest line. They grow fast as a gap narrows, so any error in the gap shows in them, and a laser of 2.33 eV that is near the real gap, or above it, gives other strengths, by resonance.", "Polar modes are given at their transverse frequencies, with only the Raman area that is scattered within about 15 cm⁻¹ of those. Their longitudinal and oblique waves scatter at other frequencies, up to 404 cm⁻¹, and are left out of the lines, the total and the shares."]}, "run_times": {"this_property": ["r²SCAN DFPT Γ-point phonons with their ground state, 2 runs (8 atoms): 35 s (200 k-points) and 1.7 min (800 k-points) on 16 vCPUs (AMD EPYC).", "r²SCAN DFPT Γ-point phonons, permittivity and Born charges with their ground state (8 atoms, 200 k-points, 12×12×12 k-mesh for the density and further k-points of its own for the field's response): 3.6 min on 16 vCPUs (AMD EPYC).", "r²SCAN DFPT Raman tensors and χ⁽²⁾ with their ground state (8 atoms, 4×4×4 k-mesh, 13×13×13 k-mesh for the density and further k-points of its own for the field's response): 15 min on 16 vCPUs (AMD EPYC).", "Together these used 5.6 vCPU-hours."]}}